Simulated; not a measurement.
{"formula": "RbEr(SeO3)Cl2", "space_group": "P2_1/c", "property": "phonon spectrum", "method": {"name": "harmonic phonons by finite displacements in r²SCAN", "program": "Our DFT code for the forces and phonopy 4.13 for the interpolation, with our own scripts for the force constants and sums", "known_error": "In our tests of r²SCAN on insulators without moments, the highest optical frequency at Γ, without any longitudinal shift, was typically 1.3% from the measured one (91 crystals) and the entropy at 298 K 1.2% (62), with nine in ten within about 6 and 4%, but one soft polar mode was 30% too low."}, "notes": ["The force constants are from frozen waves at 8 distinct wavevectors, on a superlattice that is at least 13 Å across.", "The LO–TO splitting is from Born charges and ε∞ found by perturbation theory in our DFT code with r²SCAN.", "The optical frequencies at Γ are without the shift of the longitudinal modes.", "The sums over the modes are given whether or not the crystal survives to each temperature, and leave out anharmonicity and thermal expansion.", "The sums also lack the part of the 4f electrons that are held in the core.", "An instability between the calculated wavevectors could be missed, as could a weak one to a uniform strain.", "The Debye temperature is that of a Debye spectrum with the same mean frequency, and can lie far from the usual one, which rests on the sound waves.", "The dispersion's lines are in the reciprocal axes of the conventional cell, and run from Γ up to the wave that doubles the primitive cell. A point with * is interpolated, which is least sure for the lowest branches, and can make a real mode imaginary. At ζ = 0 the longitudinal modes have their shift for that direction. Only the lowest and the highest modes are listed, and … stands for the rest.", "Wavevectors q are in the reciprocal axes of the conventional cell.", "Our tests of these vibrations against measurement had no crystal with a partly filled 4f shell in the core.", "The remaining notes are on the crystal's structure and ground state.", "Er is calculated as trivalent, with its 4f electrons held in the core, so their moment and levels are left out. Its PAW file is pslibrary's, regenerated with an added f projector that was set by agreement with VASP.", "The gap in r²SCAN is usually too narrow, but the 4f levels that are left out, above all Pr's and Tb's, can really lie inside a wide gap, and make the real one narrower still."], "caution": "Some of these results are doubtful; see the notes after them.", "values": {"has_imaginary_modes": null, "highest_frequency_cm-1": 869, "optical_frequencies_at_gamma_cm-1": [19, 21, 28, 35, 37, 39, 45, 46, 47, 47, 58, 58, 59, 61, 65, 66, 68, 74, 74, 74, 76, 78, 83, 86, 86, 94, 95, 96, 97, 98, 99, 108, 109, 112, 115, 123, 124, 128, 129, 134, 135, 137, 140, 147, 147, 166, 166, 173, 173, 192, 192, 196, 196, 223, 225, 226, 229, 231, 234, 238, 244, 245, 264, 264, 267, 267, 269, 291, 291, 326, 326, 393, 393, 446, 446, 460, 468, 499, 501, 503, 503, 673, 673, 732, 732, 786, 786, 789, 790, 856, 861, 868, 868], "highest_longitudinal_frequency_at_gamma_cm-1": 869, "frequencies_at_zone_boundary_cm-1": {"q = (0, 1/2, 0)": [10, 10, 32, 32, 37, 37, 43, 43, 48, 48, 52, 52, 61, 61, 62, 62, 71, 71, 72, 72, 78, 78, 81, 81, 85, 85, 90, 90, 100, 100, 103, 103, 109, 109, 110, 110, 124, 124, 127, 127, 133, 133, 134, 134, 145, 145, 147, 147, 162, 162, 165, 165, 198, 198, 198, 198, 225, 225, 227, 227, 234, 234, 240, 240, 243, 243, 247, 247, 282, 282, 282, 282, 368, 368, 368, 368, 453, 453, 455, 455, 503, 503, 503, 503, 757, 757, 762, 762, 777, 777, 779, 779, 858, 858, 859, 859], "q = (0, 0, 1/2)": [11, 11, 14, 14, 26, 26, 33, 33, 40, 40, 48, 48, 52, 52, 60, 60, 65, 65, 67, 67, 73, 73, 76, 76, 83, 83, 87, 87, 94, 94, 98, 98, 99, 99, 108, 108, 114, 114, 123, 123, 128, 128, 134, 134, 139, 139, 147, 147, 166, 166, 173, 173, 192, 192, 196, 196, 225, 225, 229, 229, 236, 236, 244, 244, 264, 264, 267, 267, 270, 270, 291, 291, 326, 326, 393, 393, 446, 446, 468, 468, 501, 501, 503, 503, 673, 673, 732, 732, 786, 786, 790, 790, 861, 861, 868, 868], "q = (0, 1/2, 1/2)": [18, 18, 24, 24, 40, 40, 43, 43, 47, 47, 53, 53, 61, 61, 62, 62, 71, 71, 71, 71, 78, 78, 81, 81, 87, 87, 88, 88, 101, 101, 103, 103, 109, 109, 109, 109, 124, 124, 126, 126, 134, 134, 134, 134, 146, 146, 146, 146, 163, 163, 164, 164, 198, 198, 198, 198, 226, 226, 227, 227, 237, 237, 239, 239, 244, 244, 245, 245, 282, 282, 282, 282, 368, 368, 368, 368, 454, 454, 454, 454, 503, 503, 503, 503, 760, 760, 760, 760, 777, 777, 778, 778, 858, 858, 858, 858], "q = (1/2, 1/2, 0)": [24, 24, 34, 34, 39, 39, 44, 44, 57, 57, 60, 60, 66, 66, 71, 71, 77, 77, 81, 81, 85, 85, 86, 86, 92, 92, 94, 94, 100, 100, 101, 101, 112, 112, 115, 115, 128, 128, 130, 130, 136, 136, 136, 136, 138, 138, 139, 139, 162, 162, 162, 162, 208, 208, 208, 208, 219, 219, 225, 225, 230, 230, 239, 239, 255, 255, 255, 255, 288, 288, 288, 288, 361, 361, 361, 361, 449, 449, 449, 449, 513, 513, 514, 514, 719, 719, 719, 719, 811, 811, 812, 812, 860, 860, 861, 861], "q = (1/2, 1/2, 1/2)": [26, 26, 32, 32, 40, 40, 43, 43, 57, 57, 60, 60, 68, 68, 69, 69, 79, 79, 80, 80, 85, 85, 86, 86, 92, 92, 94, 94, 100, 100, 101, 101, 113, 113, 114, 114, 129, 129, 129, 129, 136, 136, 136, 136, 139, 139, 139, 139, 162, 162, 162, 162, 208, 208, 208, 208, 219, 219, 224, 224, 232, 232, 238, 238, 255, 255, 255, 255, 288, 288, 288, 288, 361, 361, 361, 361, 449, 449, 449, 449, 514, 514, 514, 514, 719, 719, 719, 719, 811, 811, 812, 812, 860, 860, 861, 861], "q = (1/2, 0, 0)": [29, 32, 33, 35, 37, 42, 42, 46, 46, 52, 54, 55, 58, 61, 67, 70, 70, 72, 72, 75, 76, 78, 83, 83, 87, 88, 91, 91, 92, 97, 99, 101, 108, 108, 108, 108, 109, 110, 124, 124, 133, 134, 134, 136, 138, 141, 146, 147, 164, 164, 180, 181, 190, 190, 206, 207, 219, 221, 223, 229, 230, 234, 236, 250, 258, 259, 262, 263, 277, 277, 294, 294, 349, 349, 372, 372, 446, 448, 452, 452, 506, 508, 534, 536, 676, 676, 730, 730, 764, 765, 850, 854, 859, 859, 866, 867], "q = (1/2, 0, 1/2)": [31, 31, 33, 33, 40, 40, 44, 44, 51, 51, 53, 53, 58, 58, 68, 68, 72, 72, 75, 75, 79, 79, 81, 81, 88, 88, 90, 90, 95, 95, 101, 101, 108, 108, 108, 108, 110, 110, 124, 124, 134, 134, 135, 135, 140, 140, 147, 147, 164, 164, 180, 180, 190, 190, 206, 206, 221, 221, 223, 223, 232, 232, 244, 244, 258, 258, 262, 262, 277, 277, 294, 294, 349, 349, 372, 372, 447, 447, 452, 452, 507, 507, 535, 535, 676, 676, 730, 730, 764, 764, 852, 852, 859, 859, 866, 866]}, "dispersion_cm-1": {"(ζ, 0, 0)": {"ζ = 0": [0, 0, 0, 19, 21, 28, 35, 37, 39, 45, 46, 47, 48, 58, 58, 59, 61, "…", 829, 859, 861, 868, 868], "ζ = 1/4*": [19, 22, 28, 32, 33, 39, 41, 45, 47, 52, 52, 57, 58, 62, 63, "…", 841, 861, 862, 867, 867], "ζ = 1/2": [29, 32, 33, 35, 37, 42, 42, 46, 46, 52, 54, 55, 58, 61, 67, "…", 854, 859, 859, 866, 867]}, "(0, ζ, 0)": {"ζ = 0": [0, 0, 0, 19, 21, 28, 36, 37, 39, 45, 46, 47, 47, 58, 58, 60, 61, "…", 790, 856, 861, 868, 869], "ζ = 1/4*": [12, 22, 24, 26, 30, 32, 42, 45, 45, 46, 51, 52, 56, 57, 65, 66, "…", 787, 856, 859, 865, 865], "ζ = 1/2": [10, 10, 32, 32, 37, 37, 43, 43, 48, 48, 52, 52, 61, 61, 62, 62, 71, 71, 73, 73, 78, 78, 81, 81, 85, 85, 90, 90, 100, 100, "…", 762, 762, 777, 777, 779, 779, 858, 858, 859, 859]}, "(0, 0, ζ)": {"ζ = 0": [0, 0, 0, 19, 21, 28, 35, 37, 39, 45, 46, 47, 50, 58, 58, 59, 61, "…", 789, 790, 861, 861, 868, 868], "ζ = 1/4*": [6, 7, 14, 16, 19, 30, 34, 36, 38, 43, 47, 48, 50, 55, 59, "…", 786, 790, 790, 861, 861, 868, 868], "ζ = 1/2": [11, 11, 14, 14, 26, 26, 33, 33, 40, 40, 48, 48, 52, 52, 60, 60, 65, 65, 67, 67, 73, 73, 76, 76, 83, 83, 87, 87, 94, 94, "…", 732, 732, 786, 786, 790, 790, 861, 861, 868, 868]}}, "density_of_states": {"bin_width_cm-1": 50, "percent_of_modes": [9, 23, 17, 7, 11, 8, 1, 3, 2, 2, 4, 0, 0, 1, 3, 3, 2, 4]}, "mean_frequency_cm-1": 254, "mean_frequency_by_element_cm-1": {"Rb": 62, "Er": 129, "Se": 259, "Cl": 136, "O": 437}, "debye_temperature_of_the_mean_frequency_K": 488, "widest_gap_cm-1": 137, "branch_groups": [{"branches": 72, "range_cm-1": [0, 296], "kinetic_energy_percent": {"Cl": 33, "O": 21, "Rb": 17, "Er": 17, "Se": 12}}, {"branches": 4, "range_cm-1": [326, 393], "kinetic_energy_percent": {"O": 93}}, {"branches": 4, "range_cm-1": [445, 468], "kinetic_energy_percent": {"O": 83, "Se": 15}}, {"branches": 4, "range_cm-1": [499, 536], "kinetic_energy_percent": {"O": 82, "Se": 17}}, {"branches": 12, "range_cm-1": [673, 869], "kinetic_energy_percent": {"O": 88, "Se": 12}}], "zero_point_energy_meV_per_atom": 47.3, "vibrational_free_energy_meV_per_atom": {"50 K": 46, "100 K": 41, "200 K": 21, "298 K": -8, "600 K": -137, "1000 K": -366}, "vibrational_entropy_J_per_K_mol_atoms": {"50 K": 5.6, "100 K": 13.3, "200 K": 24.7, "298 K": 32.7, "600 K": 48.4, "1000 K": 60.7}, "isochoric_heat_capacity_J_per_K_mol_atoms": {"50 K": 8.2, "100 K": 13.9, "200 K": 18.8, "298 K": 21.1, "600 K": 23.7, "1000 K": 24.4}, "isochoric_specific_heat_at_298_K_J_per_g_K": 0.375, "mean_on_site_force_constant_N_per_m": {"Rb": 23, "Er": 220, "Se": 565, "Cl": 50, "O": 245}, "rms_displacement_along_one_axis_at_298_K_Å": null, "rms_displacement_along_one_axis_at_0_K_Å": null, "rms_displacement_by_axis_at_298_K_Å": null}, "structure": {"cell": {"a": 6.533, "b": 6.915, "c": 17.371, "beta": 104.96}, "sites": [["Rb", "4e", 0.2368, 0.1975, 0.0595], ["Er", "4e", 0.1371, 0.6494, 0.2591], ["Se", "4e", 0.3691, 0.154, 0.2945], ["Cl", "4e", 0.1036, 0.6569, 0.1059], ["Cl", "4e", 0.2417, 0.6321, 0.4151], ["O", "4e", 0.1803, 0.1742, 0.7562], ["O", "4e", 0.1859, 0.527, 0.7648], ["O", "4e", 0.4922, 0.6462, 0.274]], "relaxed_in": "r²SCAN", "starting_structure": "a calculated one from the Materials Project"}, "ground_state": {"method": "r²SCAN", "program": "our DFT code", "energy_above_hull_meV_per_atom": 0, "magnetic_order_without_4f_moments": "none"}, "notes_on_the_results": {"notes": ["The zone's boundary is listed only where a wave doubles the cell. The softest mode there has 44% of its kinetic energy on Rb, 21% on Cl and 17% on Er. Rb moves furthest.", "A mode at Γ or on the zone's boundary is too soft, beside the calculation's noise, to be sure of its frequency or that it's real, so the displacements are unsettled and may be far off, and the sums at 50 to 200 K are less sure than the rest."]}, "run_times": {"this_property": ["Our DFT code, r²SCAN single point, 219 runs: from 14 s (32 atoms, 32 k-points) to 2.8 min (64 atoms, 16 k-points) on 16 vCPUs, summing to 4.7 h.", "Our DFT code, r²SCAN DFPT permittivity and Born charges with their ground state (32 atoms, 12 k-points): 5.3 min on 16 vCPUs (Intel Xeon).", "phonopy, phonon spectrum and thermal properties from given force constants (32 atoms): 8 s on 4 vCPUs (AMD EPYC).", "phonopy, phonon density of states from given force constants (32 atoms): 4 s on 4 vCPUs (AMD EPYC).", "phonopy, phonon dispersion from given force constants (32 atoms): 3 s on 4 vCPUs (AMD EPYC).", "Together these used 76 vCPU-hours."]}}